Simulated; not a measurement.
{"formula": "SrAl2S4", "space_group": "Cccm", "property": "spin–orbit splittings at the band edges", "method": {"name": "r²SCAN with spin–orbit coupling", "program": "dft", "known_error": "In our tests on 11 semiconductors with no atom heavier than tellurium, r²SCAN's split-off energies were typically 5% under the measured ones (in Carrier and Wei, arXiv:cond-mat/0403409), while its gaps are usually too narrow, and its spin splittings have had only one test against measurement (Sakano et al., arXiv:1205.3005)."}, "notes": ["The bands, and so the gap, were made self-consistent with spin–orbit coupling, with no atom moved.", "The crystal has an inversion, which with time reversal keeps every level twofold, so no band's spins are split.", "Coordinates of k are in the reciprocal axes of the conventional cell.", "The remaining notes are on the crystal's structure and ground state.", "A real form can lie above another if it is made at high pressure or temperature. DFT can also misrank two forms, as r²SCAN puts rutile above anatase, and hcp Co above bcc.", "The gap in r²SCAN is typically 20 to 30% too narrow, by our tests."], "caution": "The crystal's structure or ground state is in some doubt; see the notes after the results.", "structure": {"cell": {"a": 5.936, "b": 10.555, "c": 10.584}, "sites": [["Sr", "4a", 0, 0, 0.25], ["Al", "8l", 0.001, 0.2606, 0], ["S", "8k", 0.25, 0.25, 0.1614], ["S", "8l", 0.2337, 0.911, 0]], "relaxed_in": "r²SCAN", "starting_structure": "a calculated one from the Materials Project"}, "values": {"r²SCAN_gap_without_the_coupling_eV": 4.36, "r²SCAN_gap_with_the_coupling_eV": 4.36, "valence_top_at": "zone-boundary point k = (0, 0, 0.5)", "conduction_bottom_at": "Γ", "valence_spin_splitting_meV": 0, "valence_spin_splitting_coefficient_α_eV_Å": 0, "conduction_spin_splitting_meV": 0, "conduction_spin_splitting_coefficient_α_eV_Å": 0}, "ground_state": {"method": "r²SCAN", "program": "dft", "energy_above_hull_meV_per_atom": 9, "magnetic_order": "none"}, "notes_on_the_results": {"notes": ["Without the coupling, neither edge is a threefold level that lies clear of the other bands, so no split-off energy is given.", "The remaining notes are on the crystal's structure and ground state.", "The crystal lies 9 meV per atom above another structure of this formula, one from the Materials Project in space group Fddd."]}, "run_times": {"this_property": ["r²SCAN+SOC single point with band energies (14 atoms, 32 k-points, with a search for the band edges over many further k-points): 9 s on 16 vCPUs (AMD EPYC)."]}}